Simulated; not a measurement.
{"formula": "La4AuGe3", "space_group": "Pmm2", "property": "electric field gradients and quadrupole couplings", "method": {"name": "r²SCAN", "program": "dft", "known_error": "These runs use the DFT code's usual PAW data, as the ground state did."}, "notes": ["The gradients are for atoms at rest. Vzz is the tensor's principal value of largest size. A coupling is the size of eQVzz/h, for the isotope's tabulated quadrupole moment Q (Stone, IAEA, INDC(NDS)-0833, 2021). A site's number counts its element's sites in the structure's order.", "Spin–orbit coupling is left out, which can move the gradients at and beside Au. In our tests it moved some heavy elements' by next to nothing, and Bi's in Bi₂Se₃ by over half.", "The gradients are those of the magnetic state, whose order, uneven filling of the orbitals or slight distortion can give a site a gradient or an asymmetry that the structure's symmetry forbids. Where it makes a site's atoms differ, the largest is given. An NQR line leaves out the hyperfine field of that order, which would split it.", "The remaining notes are on the crystal's structure and ground state.", "r²SCAN can give a metal moments that are too large, or that the real one lacks, and can choose the wrong order."], "caution": "Some of these results are doubtful; see the notes after them.", "structure": {"cell": {"a": 4.298, "b": 4.442, "c": 11.536}, "sites": [["La", "1a", 0, 0, 0], ["La", "1b", 0, 0.5, 0.4952], ["La", "1c", 0.5, 0, 0.2769], ["La", "1d", 0.5, 0.5, 0.7731], ["Au", "1a", 0, 0, 0.7169], ["Ge", "1b", 0, 0.5, 0.214], ["Ge", "1c", 0.5, 0, 0.5595], ["Ge", "1d", 0.5, 0.5, 0.0594]], "relaxed_in": "r²SCAN", "starting_structure": "a calculated one from the Alexandria database"}, "values": {"sites": {"La1": {"Vzz_1e21_V_per_m2": 3.63, "asymmetry": 0.1, "isotope": "139La", "quadrupole_coupling_size_MHz": 18.1, "highest_NQR_line_MHz": 3.87}, "La2": {"Vzz_1e21_V_per_m2": 9.77, "asymmetry": 0.2, "isotope": "139La", "quadrupole_coupling_size_MHz": 48.7, "highest_NQR_line_MHz": 10.4}, "La3": {"Vzz_1e21_V_per_m2": 0.89, "asymmetry": 0.93, "isotope": "139La", "quadrupole_coupling_size_MHz": 4.43, "highest_NQR_line_MHz": 0.86}, "La4": {"Vzz_1e21_V_per_m2": -3.83, "asymmetry": 0.13, "isotope": "139La", "quadrupole_coupling_size_MHz": 19.1, "highest_NQR_line_MHz": 4.08}, "Au": {"Vzz_1e21_V_per_m2": 30.8, "asymmetry": 0.54, "Vzz_axis": "along b", "isotope": "197Au", "quadrupole_coupling_size_MHz": 408, "highest_NQR_line_MHz": 214}, "Ge1": {"Vzz_1e21_V_per_m2": -12.2, "asymmetry": 0.33, "isotope": "73Ge", "quadrupole_coupling_size_MHz": 58.0, "highest_NQR_line_MHz": 9.57}, "Ge2": {"Vzz_1e21_V_per_m2": -5.97, "asymmetry": 0.48, "isotope": "73Ge", "quadrupole_coupling_size_MHz": 28.3, "highest_NQR_line_MHz": 4.62}, "Ge3": {"Vzz_1e21_V_per_m2": -11.8, "asymmetry": 0.23, "isotope": "73Ge", "quadrupole_coupling_size_MHz": 55.9, "highest_NQR_line_MHz": 9.28}}}, "ground_state": {"method": "r²SCAN", "program": "dft", "energy_above_hull_meV_per_atom": 66, "magnetic_order": "ferromagnetic", "kind_of_order_is_decided_in_this_method": false}, "notes_on_the_results": {"notes": ["By Löwdin's projections in the DFT code, Au's d orbitals hold 9.53 electrons, and dxy + dx²−y² − (dxz + dyz)/2 − dz² is 0.00, with z along the axis of Vzz. These counts move charge from anions to cations, so they compare only between sites with like neighbours, and to about 0.03 electron. A positive imbalance makes Vzz more positive, but uneven p orbitals, which aren't counted, often outweigh it.", "The gradient at Au is less sure than the known error says. Those of linear gold(I) were 11 to 38% too small, and those of square-planar gold(III) up to 1.9 mm/s off, most of all where the measured one is near zero.", "At La1, La2, La3, La4, Ge1, Ge2 and Ge3, a coarser mesh of k-points may change the gradient by up to a quarter, or by 0.04 × 10²¹ V/m² where it is small.", "Where the asymmetry is near 1, Vzz's sign and axis say little.", "The remaining notes are on the crystal's structure and ground state.", "The magnetic order is undecided, since a rougher run with opposed spins, which are slight within the atomic spheres, ended near or below parallel spins and wasn't followed up."]}, "run_times": {"this_property": ["r²SCAN single point with electric field gradients (8 atoms, 1,690 k-points, spin-polarised): 3.0 min on 16 vCPUs (Intel Xeon).", "r²SCAN single point with electric field gradients on a coarser k-mesh as a check (8 atoms, 880 k-points, spin-polarised): 1.9 min on 16 vCPUs (Intel Xeon).", "r²SCAN single point (8 atoms, 384 k-points, spin-polarised): 69 s on 16 vCPUs (AMD EPYC).", "Together these used 97 vCPU-minutes."]}}